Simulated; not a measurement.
{"material": "amorphous As₁₇Se₅₈Te₁₃S₁₂", "nominal_atomic_percent": {"As": 17.0, "S": 12.0, "Se": 58.0, "Te": 13.0}, "how_its_cells_were_made": "A learned potential (a NEP) cooled 6 melts of about 100 atoms (starting temperature 1200 K) at 0.7 K/ps, under 0.3 GPa, and another, PET-MAD, annealed them. VASP, in r²SCAN+rVV10 without spin, then relaxed each glass's atoms and volume at 0 K. The melts were cooled under a load, which was chosen to bring six trial glasses near their measured densities. So fast a quench leaves more disorder than a real glass has, and the composition may really crystallise or unmix.", "cell": "Number 6 of 6. One cell's values scatter about the glass's.", "atoms_in_the_cell": {"As": 18, "S": 12, "Se": 59, "Te": 13}, "structure": {"method": "A learned potential's quench, last relaxed in r²SCAN+rVV10 by our DFT code.", "cubic_cell_side_angstrom": 14.514, "positions_angstrom": {"As": [[5.04, 0.97, 4.53], [10.64, 4.22, 9.36], [3.88, 12.1, 5.23], [12.55, 7.0, 9.31], [7.6, 7.12, 10.9], [3.89, 9.03, 1.01], [10.25, 10.03, 0.16], [12.29, 3.92, 3.7], [10.68, 13.01, 0.15], [10.52, 5.88, 1.72], [0.2, 13.8, 8.13], [14.25, 11.49, 10.63], [9.47, 14.23, 10.2], [3.32, 1.12, 13.35], [0.31, 10.27, 13.56], [7.88, 0.75, 1.54], [8.24, 7.56, 14.24], [5.95, 12.07, 1.97]], "S": [[9.52, 13.77, 1.96], [0.9, 0.57, 2.89], [12.12, 6.97, 2.74], [10.81, 6.18, 10.49], [13.12, 11.38, 12.57], [8.47, 9.17, 1.29], [8.85, 5.3, 6.46], [6.56, 11.39, 10.59], [2.0, 2.94, 13.37], [10.1, 4.17, 3.24], [9.22, 10.03, 6.22], [12.16, 1.63, 3.76]], "Se": [[5.45, 3.69, 2.89], [14.36, 12.13, 5.23], [0.52, 14.1, 13.79], [5.4, 2.19, 12.61], [8.4, 4.34, 8.47], [5.42, 2.58, 6.3], [1.1, 2.69, 11.34], [12.66, 10.11, 7.41], [9.74, 2.89, 11.2], [1.26, 12.15, 0.35], [4.0, 10.44, 8.42], [2.5, 13.74, 9.18], [0.34, 9.38, 2.56], [5.03, 13.94, 6.37], [10.92, 6.0, 6.54], [6.62, 5.18, 11.96], [1.26, 6.87, 1.8], [13.3, 13.59, 10.05], [6.25, 7.41, 3.67], [3.77, 12.67, 2.91], [13.26, 3.03, 11.73], [2.19, 2.08, 7.05], [5.5, 7.16, 1.4], [13.63, 8.38, 6.16], [13.47, 9.12, 0.72], [5.68, 10.56, 5.46], [13.61, 11.59, 3.17], [5.15, 10.85, 0.05], [7.41, 14.51, 9.0], [13.73, 8.16, 11.06], [5.73, 4.67, 5.07], [14.18, 1.24, 4.58], [10.48, 8.02, 13.33], [5.66, 7.88, 9.68], [3.82, 1.24, 1.25], [11.14, 8.85, 8.72], [10.87, 0.99, 8.64], [7.06, 8.81, 12.56], [11.26, 0.47, 13.42], [1.02, 7.86, 7.6], [6.23, 13.88, 0.38], [2.08, 2.43, 2.26], [7.04, 4.45, 1.52], [10.03, 11.91, 9.6], [14.49, 1.68, 8.02], [6.28, 13.69, 10.91], [3.06, 10.07, 10.5], [0.8, 5.0, 4.76], [7.89, 11.18, 8.9], [11.8, 4.09, 0.55], [1.2, 6.85, 10.87], [8.65, 11.85, 5.19], [9.15, 11.74, 13.32], [7.3, 0.31, 3.88], [12.27, 4.09, 6.17], [3.7, 8.15, 13.32], [11.22, 10.88, 3.25], [10.46, 13.4, 5.44], [4.97, 6.07, 8.38]], "Te": [[1.98, 10.13, 6.81], [9.43, 0.93, 6.54], [10.76, 8.74, 4.47], [1.56, 6.6, 13.46], [1.91, 4.61, 7.07], [2.29, 12.49, 11.31], [4.21, 8.44, 4.9], [13.07, 5.19, 13.11], [4.56, 2.25, 10.22], [2.83, 5.78, 3.41], [3.42, 4.75, 9.98], [13.15, 0.67, 0.62], [8.85, 4.47, 12.97]]}}, "density": {"method": "The volume that VASP's r²SCAN+rVV10 gave after the learned potential's quench.", "known_error": "It was about 4% under the measured density in 32 chalcogenide glasses and films.", "g_per_cm3": 4.37}, "thermal_conductivity": {"method": "Calculated by the harmonic theory of Allen and Feldman, in r²SCAN+rVV10 without spin, by our plane-wave PAW DFT code. That relaxed the cell's atoms again at its volume, to 0.003 eV/Å, and found its force constants by perturbation theory, at 300 eV and Γ. They were interpolated to 4×4×4 wavevectors. The long-ranged forces of the Born charges are left out in this cell, where the filled and empty levels at that k-point, which may be a defect's, lie within 0.5 eV, and the levels there are smeared by 0.05 eV. A mode's diffusivity sums its couplings to the others by the heat flux, and we gave that sum's delta function a Gaussian's standard deviation of 0.34 meV, which is four spacings of the lower half of the modes. The modes have Bose–Einstein statistics, and the structure is frozen at every temperature. Anharmonicity, the long free paths of sound waves, any electrons' heat and a film's interfaces are left out.", "known_error": "It usually reads low, and it failed its check on changes. For about 35 chalcogenide glasses and films at room temperature, it gave a median of about 0.75 of the measured value, and 0.6 to 1.15 for eight in ten. Most bulk selenides read about 0.7, as did Ge₂Sb₂Te₅, the best-measured film, while one laboratory's films and two Te-rich glasses mostly read high. It followed the changes among bulk Ge–Ga–Se glasses, but among like tellurides it did worse than assuming none. Other temperatures are unchecked, and many such glasses soften or crystallise below 600 K.", "cautions": ["Some of these results are doubtful; see the notes after them."], "at_300_k_w_per_m_k": 0.14, "along_x_y_and_z_at_300_k_w_per_m_k": [0.12, 0.155, 0.146], "by_temperature_w_per_m_k": {"100 K": 0.132, "150 K": 0.137, "200 K": 0.139, "250 K": 0.14, "300 K": 0.14, "400 K": 0.141, "500 K": 0.141, "600 K": 0.142}, "notes_on_the_results": {"cautions": ["In this cell, some interpolated modes away from Γ are imaginary, and are left out."]}}, "run_times": ["r²SCAN+rVV10 relaxation, perturbation theory and Allen–Feldman sums in our DFT code (102 atoms): 1,184 s on 16 vCPUs (AMD EPYC)."]}